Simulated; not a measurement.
{"formula": "Tb11Ni4In9", "space_group": "Cmmm", "property": "orbital make-up of the electronic states", "method": {"name": "r²SCAN, with Löwdin's projections of the states", "program": "our DFT code", "known_error": "In our tests on 61 crystals, our DFT code and VASP agreed within 0.05 eV on a centre and 1 point on a share nine times in ten, but another choice of orbitals often changes a share by 10 to 60% of itself, and typically moves a centre by 0.1 eV, or by 0.3 for an early metal's d and 0.7 for a metal's p."}, "notes": ["Our DFT code projects the states on free atoms' orbitals, made orthogonal by Löwdin's method, and our own script averages over energy, so counts and shares are approximate.", "A shell's centre is the mean energy of the middle 80% of its filled states, over all its element's atoms, and its marks are the means around their 10% and 90% points. Its count includes its share of the bonds, so a formally empty shell has one too.", "Energies are from the Fermi level, and states are counted down to −12 eV, or −17 for Tb 5d, In 5s and In 5p. A shell may have gaps between its marks, so its centre is a mean and needn't be a level. Weight in a distant band can pull a mark far out, and the centre too.", "Densities of states are of both spins, and are converged to about 5%, except beside narrow peaks and in dips. Those at the Fermi level are averaged over about 0.1 eV, so beside a steep edge they take in its tail.", "The rest of the states lies in shells that aren't named, such as most elements' outer s, or in no orbital, as between the atoms. Most metals' empty p shells aren't projected on, so their neighbours' counts and shares take in part of that weight.", "The d shell of Tb is wide enough to take in part of the neighbours' states, so its weight in the filled states and at the Fermi level can be too high.", "These states are calculated without spin–orbit coupling, which would split In 5p.", "The remaining notes are on the crystal's structure and ground state.", "Tb is calculated as trivalent, with its 4f electrons held in the core, so their moment and levels are left out. Its PAW file is pslibrary's, regenerated with an added f projector that was set by agreement with VASP."], "values": {"filled_shells": {"Tb 5d": {"electrons_per_atom": 2.2, "centre_eV": -2.06, "lower_mark_eV": -5.2, "upper_mark_eV": -0.4}, "Ni 3d": {"electrons_per_atom": 8.9, "centre_eV": -1.94, "lower_mark_eV": -2.5, "upper_mark_eV": -1.2}, "In 5s": {"electrons_per_atom": 1.1, "centre_eV": -5.89, "lower_mark_eV": -7.5, "upper_mark_eV": -3.1}, "In 5p": {"electrons_per_atom": 2.3, "centre_eV": -2.2, "lower_mark_eV": -5.2, "upper_mark_eV": -0.6}}, "states_at_the_fermi_level_per_eV_per_atom": 0.5, "mean_states_per_eV_per_atom_in_ranges_from_the_fermi_level": {"−1.5 to 0 eV": 0.7, "−0.3 to 0 eV": 0.51, "0 to 0.3 eV": 0.55, "0 to 1.5 eV": 0.63}, "shares_at_the_fermi_level_percent": {"Tb 5d": 60, "In 5p": 21, "Ni 3d": 9, "In 5s": 3, "the rest": 8}, "states_at_the_fermi_level_per_eV_per_atom_of_its_element": {"Tb 5d": 0.65, "Ni 3d": 0.26, "In 5s": 0.033, "In 5p": 0.28}}, "structure": {"cell": {"a": 14.419, "b": 21.649, "c": 3.634}, "sites": [["Tb", "2a", 0, 0, 0], ["Tb", "4g", 0.3128, 0, 0], ["Tb", "4i", 0, 0.161, 0], ["Tb", "4i", 0, 0.3747, 0], ["Tb", "8p", 0.248, 0.1686, 0], ["Ni", "8q", 0.1523, 0.3987, 0.5], ["In", "2c", 0.5, 0, 0.5], ["In", "8q", 0.104, 0.2639, 0.5], ["In", "8q", 0.1491, 0.0705, 0.5]], "relaxed_in": "r²SCAN", "starting_structure": "a calculated one from the Materials Project"}, "ground_state": {"method": "r²SCAN", "program": "our DFT code", "energy_above_hull_meV_per_atom": 0, "magnetic_order_without_4f_moments": "none"}, "notes_on_the_results": {"notes": ["Within 1.5 eV of the Fermi level the density of states, per eV and atom and averaged over about 0.1 eV, is highest (1.06) at −1.40 eV. It stays above half of that from −2.83 to −0.58 eV, which reaches beyond those 1.5 eV. Within 1.5 eV of the Fermi level it is lowest (0.46) at −0.50 eV."]}, "run_times": {"this_property": ["Our DFT code, r²SCAN single point with density of states (24 atoms, 90 k-points, 648-point k-mesh for the density of states): 3.0 min on 16 vCPUs (AMD EPYC)."]}}